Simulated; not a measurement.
{"formula": "Y2Pt3ZnSn4", "space_group": "P-4m2", "property": "electric field gradients and quadrupole couplings", "method": {"name": "r²SCAN", "program": "dft", "known_error": "These runs use's own PAW data, which differ from the ground state's."}, "notes": ["The gradients are for atoms at rest. Vzz is the tensor's principal value of largest size. A coupling is the size of eQVzz/h, for the isotope's tabulated quadrupole moment Q (Stone, IAEA, INDC(NDS)-0833, 2021). A site's number counts its element's sites in the structure's order.", "Spin–orbit coupling is left out, which can move the gradients at and beside Pt and Sn. In our tests it moved some heavy elements' by next to nothing, and Bi's in Bi₂Se₃ by over half.", "The remaining notes are on the crystal's structure and ground state.", "r²SCAN puts grey tin, the reference for Sn, about 0.1 eV per atom too far below white tin, the metal (against the real difference in Mehl et al., arXiv:2010.07168). So a metal's formation energy can be about 0.1 eV too high for each Sn atom, as our fit to measured intermetallics also finds, with a wide scatter. That changes its energy above the hull only where elemental Sn is a competing phase."], "caution": "Some of these results are doubtful; see the notes after them.", "values": {"sites": {"Y": {"Vzz_1e21_V_per_m2": 4.15, "asymmetry": 0.02}, "Pt1": {"Vzz_1e21_V_per_m2": -10.2, "asymmetry": 0.0, "Vzz_axis": "along c"}, "Pt2": {"Vzz_1e21_V_per_m2": -10.5, "asymmetry": 0.03, "Vzz_axis": "along c (towards a neighbouring Sn)"}, "Zn": {"Vzz_1e21_V_per_m2": -2.31, "asymmetry": 0.0, "isotope": "67Zn", "quadrupole_coupling_size_MHz": 6.83, "highest_NQR_line_MHz": 2.05}, "Sn1": {"Vzz_1e21_V_per_m2": -8.92, "asymmetry": 0.0}, "Sn2": {"Vzz_1e21_V_per_m2": -8.23, "asymmetry": 0.0}, "Sn3": {"Vzz_1e21_V_per_m2": 4.08, "asymmetry": 0.62}}}, "structure": {"cell": {"a": 4.329, "c": 11.5}, "sites": [["Y", "2g", 0, 0.5, 0.2391], ["Pt", "1a", 0, 0, 0], ["Pt", "2g", 0, 0.5, 0.6392], ["Zn", "1b", 0.5, 0.5, 0], ["Sn", "1c", 0.5, 0.5, 0.5], ["Sn", "1d", 0, 0, 0.5], ["Sn", "2g", 0, 0.5, 0.8632]], "relaxed_in": "r²SCAN", "starting_structure": "a guess, made by putting other elements into a known structure and scaling its cell"}, "ground_state": {"method": "r²SCAN", "program": "dft", "energy_above_hull_meV_per_atom": 115, "magnetic_order": "none"}, "notes_on_the_results": {"notes": ["By Löwdin's projections in the DFT code, Pt1's d orbitals hold 9.17 electrons, and dxy + dx²−y² − (dxz + dyz)/2 − dz² is +0.08, with z along the axis of Vzz; Pt2's d orbitals hold 9.10 electrons, and dxy + dx²−y² − (dxz + dyz)/2 − dz² is 0.00, with z along the axis of Vzz. These counts move charge from anions to cations, so they compare only between sites with like neighbours, and to about 0.03 electron. A positive imbalance makes Vzz more positive, but uneven p orbitals, which aren't counted, often outweigh it.", "The gradient at Pt1 and Pt2 is what is left of large parts that cancel.", "At Y, Zn, Sn1, Sn2 and Sn3, a coarser mesh of k-points may change the gradient by up to a quarter, or by 0.04 × 10²¹ V/m² where it is small.", "We haven't compared a gradient at Pt1 and Pt2 with measurement, so the known error doesn't cover it."]}, "run_times": {"this_property": ["r²SCAN single point with electric field gradients (10 atoms, 1,960 k-points): 86 s on 4 vCPUs (Intel Xeon).", "r²SCAN single point with electric field gradients on a coarser k-mesh as a check (10 atoms, 864 k-points): 2.2 min on 4 vCPUs (Intel Xeon).", "r²SCAN single point (10 atoms, 384 k-points): 26 s on 4 vCPUs (AMD EPYC).", "Together these used 16 vCPU-minutes."]}}